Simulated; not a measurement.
{"formula": "EuBi2O4Cl", "space_group": "P4/mmm", "property": "orbital make-up of the electronic states", "method": {"name": "r²SCAN, with Löwdin's projections of the states", "program": "our DFT code", "known_error": "In our tests on 61 crystals, our DFT code and VASP agreed within 0.05 eV on a centre and 1 point on a share nine times in ten, but another choice of orbitals often changes a share by 10 to 60% of itself, and typically moves a centre by 0.1 eV, or by 0.3 for an early metal's d and 0.7 for a metal's p."}, "notes": ["Our DFT code projects the states on free atoms' orbitals, made orthogonal by Löwdin's method, and our own script averages over energy, so counts and shares are approximate.", "A shell's centre is the mean energy of the middle 80% of its filled states, over all its element's atoms, and its marks are the means around their 10% and 90% points. Its count includes its share of the bonds, so a formally empty shell has one too.", "What a shell has below the lowest energy that is counted, as in the 2s bands of N, O and F, is left out, so its count can be short.", "Energies are from the valence-band top, and states are counted down to −12 eV, or −17 for Bi 6s. A shell may have gaps between its marks, so its centre is a mean and needn't be a level. Weight in a distant band can pull a mark far out, and the centre too.", "The shares of the highest filled and the lowest empty state are means over any states that are degenerate with them. Those within 0.3 eV can differ, since a flatter band nearby can outweigh that state.", "The rest of the states lies in shells that aren't named, such as most elements' outer s, or in no orbital, as between the atoms. Most metals' empty p shells aren't projected on, so their neighbours' counts and shares take in part of that weight.", "The d shell of Eu is wide enough to take in part of the neighbours' states, so its weight in the filled states can be too high.", "These states are calculated without spin–orbit coupling, which would split Bi 6p and Eu 4f.", "The remaining notes are on the crystal's structure and ground state.", "r²SCAN puts Eu's filled 4f levels too high, which narrows the gap of a compound of divalent Eu or closes it, and its volume can be 5% too small. It also binds trivalent Eu too weakly, by about 0.6 eV for each Eu atom beyond its usual error, in our test against measurement.", "Beside the open 4f shell of trivalent Ce, Eu or Yb, the gap in r²SCAN usually opens at the 4f levels, and was 4 to 8 times too narrow in our tests on five oxides.", "r²SCAN can choose the wrong magnetic order, or give one to a crystal that really has none."], "caution": "The crystal's structure or ground state is in some doubt; see the notes after the results.", "structure": {"cell": {"a": 3.891, "c": 9.032}, "sites": [["Eu", "1a", 0, 0, 0], ["Bi", "2h", 0.5, 0.5, 0.2794], ["O", "4i", 0, 0.5, 0.1583], ["Cl", "1b", 0, 0, 0.5]], "relaxed_in": "r²SCAN", "starting_structure": "a measured one from the Crystallography Open Database"}, "values": {"filled_shells": {"Eu 5d": {"electrons_per_atom": 1.1, "centre_eV": -3.16, "lower_mark_eV": -5.7, "upper_mark_eV": -1.4}, "Eu 4f": {"electrons_per_atom": 6.2, "centre_eV": -0.83, "lower_mark_eV": -1.6, "upper_mark_eV": -0.2}, "Bi 6s": {"electrons_per_atom": 1.7, "centre_eV": -8.47, "lower_mark_eV": -10.3, "upper_mark_eV": -1.5}, "Bi 6p": {"electrons_per_atom": 1.4, "centre_eV": -3.63, "lower_mark_eV": -4.7, "upper_mark_eV": -1.4}, "O 2p": {"electrons_per_atom": 4.9, "centre_eV": -2.49, "lower_mark_eV": -4.9, "upper_mark_eV": -1.0}, "Cl 3p": {"electrons_per_atom": 5.6, "centre_eV": -2.21, "lower_mark_eV": -3.9, "upper_mark_eV": -1.4}}, "shares_within_0.3_eV_of_the_valence_band_top_percent": {"Eu 4f": 73, "O 2p": 22, "Bi 6s": 1, "Bi 6p": 1, "Cl 3p": 1, "the rest": 2}, "shares_within_0.3_eV_of_the_conduction_band_bottom_percent": {"Eu 4f": 83, "O 2p": 13, "Bi 6p": 1, "the rest": 2}, "shares_of_the_highest_filled_state_percent": {"Eu 4f": 55, "O 2p": 35, "Bi 6s": 5, "Cl 3p": 2, "Bi 6p": 1, "the rest": 2}, "shares_of_the_lowest_empty_state_percent": {"Eu 4f": 87, "O 2p": 9, "Bi 6p": 1, "the rest": 2}}, "ground_state": {"method": "r²SCAN", "program": "our DFT code", "energy_above_hull_meV_per_atom": 0, "magnetic_order": "antiferromagnetic"}, "notes_on_the_results": {"notes": ["The remaining notes are on the crystal's structure and ground state.", "Its Eu has a moment of about 6 μB, which marks it as trivalent, or nearly so. The real trivalent ion has no moment in its ground state, since its orbital moment, which is left out here, cancels its spin. r²SCAN also puts its one empty majority-spin 4f level at or just above the Fermi level, which closes any real gap or makes it far too narrow."]}, "run_times": {"this_property": ["Our DFT code, r²SCAN single point with density of states (16 atoms, 128 k-points, 896-point k-mesh for the density of states, spin-polarised): 41 s on 16 vCPUs (AMD EPYC)."]}}